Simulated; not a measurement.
{"formula": "WPd8", "space_group": "I4/mmm", "property": "orbital make-up of the electronic states", "method": {"name": "r²SCAN, with Löwdin's projections of the states", "program": "our DFT code", "known_error": "In our tests on 61 crystals, our DFT code and VASP agreed within 0.05 eV on a centre and 1 point on a share nine times in ten, but another choice of orbitals often changes a share by 10 to 60% of itself, and typically moves a centre by 0.1 eV, or by 0.3 for an early metal's d and 0.7 for a metal's p."}, "notes": ["Our DFT code projects the states on free atoms' orbitals, made orthogonal by Löwdin's method, and our own script averages over energy, so counts and shares are approximate.", "A shell's centre is the mean energy of the middle 80% of its filled states, over all its element's atoms, and its marks are the means around their 10% and 90% points. Its count includes its share of the bonds, so a formally empty shell has one too.", "Energies are from the Fermi level, and states are counted down to −12 eV, or −17 for W 5d. A shell may have gaps between its marks, so its centre is a mean and needn't be a level. Weight in a distant band can pull a mark far out, and the centre too.", "Densities of states are of both spins, and are converged to about 5%, except beside narrow peaks and in dips. Those at the Fermi level are averaged over about 0.1 eV, so beside a steep edge they take in its tail.", "The rest of the states lies in shells that aren't named, such as most elements' outer s, or in no orbital, as between the atoms. Most metals' empty p shells aren't projected on, so their neighbours' counts and shares take in part of that weight.", "These states are calculated without spin–orbit coupling, which would split W 5d."], "values": {"filled_shells": {"W 5d": {"electrons_per_atom": 4.5, "centre_eV": -3.68, "lower_mark_eV": -5.5, "upper_mark_eV": -1.1}, "Pd 4d": {"electrons_per_atom": 9.2, "centre_eV": -2.97, "lower_mark_eV": -5.1, "upper_mark_eV": -0.9}}, "states_at_the_fermi_level_per_eV_per_atom": 0.65, "mean_states_per_eV_per_atom_in_ranges_from_the_fermi_level": {"−1.5 to 0 eV": 1.26, "−0.3 to 0 eV": 0.87, "0 to 0.3 eV": 0.54, "0 to 1.5 eV": 0.69}, "shares_at_the_fermi_level_percent": {"Pd 4d": 72, "W 5d": 13, "the rest": 15}, "states_at_the_fermi_level_per_eV_per_atom_of_its_element": {"W 5d": 0.77, "Pd 4d": 0.53}}, "structure": {"cell": {"a": 8.258, "c": 3.922}, "sites": [["W", "2a", 0, 0, 0], ["Pd", "8h", 0.3383, 0.3383, 0], ["Pd", "8i", 0.3274, 0, 0]], "relaxed_in": "r²SCAN", "starting_structure": "a calculated one, made by putting other elements into a structure from the Materials Project or the Crystallography Open Database and relaxing it with the learned potential PET-OMat"}, "ground_state": {"method": "r²SCAN", "program": "our DFT code", "energy_above_hull_meV_per_atom": 0, "magnetic_order": "none"}, "notes_on_the_results": {"notes": ["Within 1.5 eV of the Fermi level the density of states, per eV and atom and averaged over about 0.1 eV, is highest (1.87) at −1.35 eV. Within 1.5 eV of the Fermi level it is lowest (0.36) at +0.50 eV."]}, "run_times": {"this_property": ["Our DFT code, r²SCAN single point with density of states (9 atoms, 10×10×10 k-mesh, 19×19×19 k-mesh for the density of states): 37 s on 16 vCPUs (AMD EPYC)."]}}